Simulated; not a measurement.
{"formula": "W2CrRh9", "space_group": "P4/mmm", "property": "electric field gradients and quadrupole couplings", "method": {"name": "r²SCAN", "program": "dft", "known_error": "In our tests on 74 crystals, none a known magnet or with a U, 83 quadrupole couplings lay typically 10% from the measured ones, but small ones can be far off, and in four salts with nearly degenerate d orbitals Fe's Mössbauer splittings were mostly 1.6 to 3 times too large."}, "notes": ["The gradients are for atoms at rest. Vzz is the tensor's principal value of largest size. A coupling is the size of eQVzz/h, for the isotope's tabulated quadrupole moment Q (Stone, IAEA, INDC(NDS)-0833, 2021). A site's number counts its element's sites in the structure's order.", "Spin–orbit coupling is left out, which can move the gradients at and beside W. In our tests it moved some heavy elements' by next to nothing, and Bi's in Bi₂Se₃ by over half.", "We haven't compared a gradient at W with measurement, so the known error doesn't cover it.", "The gradients are those of the magnetic state, whose order, uneven filling of the orbitals or slight distortion can give a site a gradient or an asymmetry that the structure's symmetry forbids. Where it makes a site's atoms differ, the largest is given. An NQR line leaves out the hyperfine field of that order, which would split it.", "The remaining notes are on the crystal's structure and ground state.", "r²SCAN puts the magnetic metals Cr, Fe and Co too low in energy beside many of their compounds, so one that has been made can seem unstable, most of all where that element is among its competing phases.", "r²SCAN can give a metal moments that are too large, or that the real one lacks, and can choose the wrong order."], "caution": "Some of these results are doubtful; see the notes after them.", "values": {"sites": {"W": {"Vzz_1e21_V_per_m2": -0.69, "asymmetry": 0.0}, "Cr": {"Vzz_1e21_V_per_m2": 0.49, "asymmetry": 0.0, "Vzz_axis": "along c", "isotope": "53Cr", "quadrupole_coupling_size_MHz": 1.79, "highest_NQR_line_MHz": 0.894}, "Rh1": {"Vzz_1e21_V_per_m2": -1.23, "asymmetry": 0.0}, "Rh2": {"Vzz_1e21_V_per_m2": -2.14, "asymmetry": 0.15}, "Rh3": {"Vzz_1e21_V_per_m2": -2.34, "asymmetry": 0.0}, "Rh4": {"Vzz_1e21_V_per_m2": -1.89, "asymmetry": 0.17}}}, "structure": {"cell": {"a": 3.827, "c": 11.445}, "sites": [["W", "2g", 0, 0, 0.3278], ["Cr", "1a", 0, 0, 0], ["Rh", "1c", 0.5, 0.5, 0], ["Rh", "2e", 0, 0.5, 0.5], ["Rh", "2h", 0.5, 0.5, 0.3347], ["Rh", "4i", 0, 0.5, 0.1695]], "relaxed_in": "r²SCAN", "starting_structure": "a calculated one from the Alexandria database"}, "ground_state": {"method": "r²SCAN", "program": "dft", "energy_above_hull_meV_per_atom": 15, "magnetic_order": "ferromagnetic", "kind_of_order_is_decided_in_this_method": false}, "notes_on_the_results": {"notes": ["By Löwdin's projections, Cr's d orbitals hold 4.89 electrons, and dxy + dx²−y² − (dxz + dyz)/2 − dz² is −0.02, with z along the axis of Vzz. These counts move charge from anions to cations, so they compare only between sites with like neighbours, and to about 0.03 electron. A positive imbalance makes Vzz more positive, but uneven p orbitals, which aren't counted, often outweigh it.", "At W, Rh1, Rh2, Rh3 and Rh4, a coarser mesh of k-points may change the gradient by up to a quarter, or by 0.04 × 10²¹ V/m² where it is small.", "The remaining notes are on the crystal's structure and ground state.", "The magnetic order is undecided, since the lowest states are too close to rank with confidence."]}, "run_times": {"this_property": ["r²SCAN single point with electric field gradients, 2 runs (12 atoms, spin-polarised): 21 s (486 k-points) and 56 s (1,152 k-points) on 16 vCPUs.", "r²SCAN single point (12 atoms, 648 k-points, spin-polarised): 32 s on 16 vCPUs (AMD EPYC).", "Together these used 29 vCPU-minutes."]}}